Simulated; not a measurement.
{"formula": "SrLa3NiCoO8", "space_group": "Pm", "property": "effective masses", "method": {"name": "r²SCAN+U without spin–orbit coupling or phonons, as the bare bands' conductivity masses, averaged over each edge's carriers at 300 K", "program": "The DFT code and BoltzTraP2 26.3.1"}, "notes": ["A carrier's mass is the harmonic mean over directions.", "The distance to the next band is the least at one k-point, among the states within 0.1 eV of the edge.", "The moments are held in their order, which a real crystal may have lost at 300 K. Another order, even of nearly the same energy, can halve or double a heavy mass.", "Values are capped at 50 mₑ. A heavier mass is only rough, and the interpolation's noise can make it far too light.", "These masses can depend strongly on the U, and with the same U two codes differed by a quarter in one of our tests. Real carriers in such a crystal may hop as small polarons, which are left out.", "The remaining notes are on the crystal's structure and ground state.", "In our tests on oxides, the gap in r²SCAN with a U missed measured ones by 0.5 eV on average, and was about as often too wide as too narrow.", "r²SCAN+U can choose the wrong magnetic order, or give one to a crystal that really has none.", "With a U, an order of the d orbitals can distort a crystal far more than it really does."], "caution": "Some of these results are doubtful; see the notes after them.", "structure": {"cell": {"a": 5.394, "b": 5.398, "c": 6.941, "beta": 112.86}, "sites": [["Sr", "1a", 0, 0, 0], ["La", "1a", 0.2801, 0, 0.5612], ["La", "1b", 0.5093, 0.5, 0.0075], ["La", "1b", 0.7798, 0.5, 0.5658], ["Ni", "1a", 0.6381, 0, 0.2787], ["Co", "1b", 0.1374, 0.5, 0.2766], ["O", "1a", 0.4677, 0, 0.9359], ["O", "1a", 0.8035, 0, 0.6129], ["O", "1b", 0.3229, 0.5, 0.6452], ["O", "1b", 0.9531, 0.5, 0.9286], ["O", "2c", 0.3893, 0.2593, 0.2878], ["O", "2c", 0.8997, 0.2577, 0.2916]], "relaxed_in": "r²SCAN+U (U = 2.4 eV on Ni and 2.3 eV on Co)", "starting_structure": "a calculated one from the Materials Project"}, "values": {"electron_mass_mₑ": 3.3, "electron_masses_by_direction_mₑ": {"along a": 1.8, "along b": 2.7, "normal to the ab plane": "over 50"}, "electron_density_of_states_mass_mₑ": 4.5, "effective_density_of_conduction_states_at_300_K_per_cm3": 2.4e+20, "distance_to_the_next_conduction_band_of_its_spin_eV": 1.15, "hole_mass_mₑ": 4.0, "hole_masses_by_direction_mₑ": {"at 3° from a": 2.1, "along b": 4.7, "at 3° from the normal to the ab plane": 17}, "hole_density_of_states_mass_mₑ": 6.2, "effective_density_of_valence_states_at_300_K_per_cm3": 3.8e+20, "distance_to_the_next_valence_band_of_its_spin_eV": 0.31}, "ground_state": {"method": "r²SCAN+U", "program": "dft", "energy_above_hull_meV_per_atom": 0, "magnetic_order": "antiferromagnetic"}, "notes_on_the_results": {"notes": ["Electrons: 1.82 mₑ along a, 2.69 along b and 4000 normal to the ab plane, with a harmonic mean of 3.25. Their density-of-states mass, with all bands and valleys, is 4.53 mₑ. At the edge's own wavevector, the next band of its spin lies 1.35 eV higher. Among the states within 0.1 eV of the edge, that vertical distance falls to about 1.15 eV.", "HSE06 puts a band edge in another valley, so the masses may differ from these.", "The gap of these bands, 1.01 eV, is well under HSE06's, 2.06, but HSE06 can overstate the gaps of such compounds, so either may be the nearer.", "The magnetic cell is twice as large as the crystal's primitive cell. That folds the bands, so the next band can be the same one, brought from another wavevector.", "The remaining notes are on the crystal's structure and ground state.", "The crystal's relaxation began in space group Amm2 with 14 atoms in the primitive cell, and didn't keep that symmetry."], "on_the_method": {"known_error": "We have no test on magnets or on bands as narrow as its electrons' and holes', whose masses depend strongly on the functional and the U, and whose real carriers often hop as small polarons."}}, "run_times": {"this_property": ["r²SCAN+U single point with band energies, 6 runs (28 atoms, 120 k-points, spin-polarised): from 67 s (bands at 50 k-points) to 6.4 min (bands at 320 k-points) on 16 vCPUs (AMD EPYC), summing to 24 min.", "BoltzTraP2, band interpolation and Boltzmann transport (28 atoms, 8 bands, 813 irreducible k-points): 27 s on 4 vCPUs (AMD EPYC).", "Together these used 6.3 vCPU-hours."]}}